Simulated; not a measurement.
{"formula": "Ca2CrF8", "space_group": "P-1", "property": "band gap", "method": {"name": "HSE06, without phonons or spin–orbit coupling", "program": "dft", "known_error": "In our tests on 44 magnetic insulators of 3d metals, HSE06 missed the measured gap, mostly an edge of absorption, by 0.7 eV on average, and was usually too wide."}, "notes": ["Excitations within a partly filled d shell can absorb light far below this gap.", "Coordinates of k are in the reciprocal axes of the conventional cell.", "The remaining notes are on the crystal's structure and ground state.", "The crystal's structure is within 0.1 Å of space group C2/m.", "r²SCAN+U can choose the wrong magnetic order, or give one to a crystal that really has none.", "With a U, an order of the d orbitals can distort a crystal far more than it really does."], "caution": "The crystal's structure or ground state is in some doubt; see the notes after the results.", "structure": {"cell": {"a": 4.484, "b": 5.907, "c": 5.937, "alpha": 74.55, "beta": 74.68, "gamma": 73.93}, "sites": [["Ca", "2i", 0.3591, 0.336, 0.3458], ["Cr", "1a", 0, 0, 0], ["F", "2i", 0.1909, 0.5879, 0.5977], ["F", "2i", 0.2347, 0.1214, 0.1144], ["F", "2i", 0.257, 0.6982, 0.0554], ["F", "2i", 0.2585, 0.0472, 0.6924]], "relaxed_in": "r²SCAN+U (U = 1 eV on Cr)", "starting_structure": "a guess, made by putting other elements into another crystal's structure, and relaxing or resizing it with learned potentials"}, "values": {"band_gap_eV": 3.16, "gap_type": "direct", "valence_top_at": "zone-boundary point k = (0, 0, 0.5)", "conduction_bottom_at": "zone-boundary point k = (0, 0, 0.5)", "least_direct_gap_eV": 3.16, "sizes_of_the_largest_moments_within_atomic_spheres_μB": {"Cr": 1.62}}, "ground_state": {"method": "r²SCAN+U", "program": "dft", "energy_above_hull_meV_per_atom": 0, "band_gap_eV": 1.15, "magnetic_order": "ferromagnetic", "kind_of_order_is_decided_in_this_method": false}, "notes_on_the_results": {"notes": ["Both edges belong to the majority spin.", "The valence bands are as high at Γ, to within 0.01 eV.", "The conduction bands are as low at the zone-boundary point k = (0.5, 0, 0.5), to within 0.01 eV.", "The remaining notes are on the crystal's structure and ground state.", "The crystal's relaxation began in space group C2/m with 11 atoms in the primitive cell, and didn't keep that symmetry.", "The magnetic order is undecided, since the lowest states are too close to rank with confidence."]}, "run_times": {"this_property": ["HSE06 single point with band energies (11 atoms, 60 k-points, bands at 8 k-points, spin-polarised): 59 s on 16 vCPUs (AMD EPYC)."]}}